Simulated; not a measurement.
{"formula": "SiO2", "space_group": "P4_12_12", "property": "effective masses", "method": {"name": "r²SCAN without spin–orbit coupling or phonons, as the bare bands' conductivity masses, averaged over each edge's carriers at 300 K", "program": "The DFT code and BoltzTraP2 26.3.1", "known_error": "In our tests against HSE06 with spin–orbit coupling, r²SCAN's mean masses were 8% off for the electrons of 12 semiconductors and 13% off for the holes of nine, which were mostly too light."}, "notes": ["A carrier's mass is the harmonic mean over directions.", "The distance to the next band is the least at one k-point, among the states within 0.1 eV of the edge.", "A density-of-states mass gives the effective density of states at 300 K, and can lie under the conductivity mass where a band isn't parabolic.", "The remaining notes are on the crystal's structure and ground state.", "A real form can lie above another if it is made at high pressure or temperature. DFT can also misrank two forms, as r²SCAN puts rutile above anatase, and hcp Co above bcc.", "The gap in r²SCAN is typically 20 to 30% too narrow, by our tests."], "caution": "The crystal's structure or ground state is in some doubt; see the notes after the results.", "values": {"electron_mass_mₑ": 0.54, "electron_masses_by_direction_mₑ": {"in the ab plane": 0.55, "along c": 0.54}, "electron_density_of_states_mass_mₑ": 0.54, "effective_density_of_conduction_states_at_300_K_per_cm3": 9.9e+18, "conduction_bottom_at": "Γ", "distance_to_the_next_conduction_band_eV": 2.96, "hole_mass_mₑ": 2.5, "hole_masses_by_direction_mₑ": {"in the ab plane": 2.6, "along c": 2.2}, "hole_density_of_states_mass_mₑ": 2.2, "effective_density_of_valence_states_at_300_K_per_cm3": 8.2e+19, "valence_top_at": "Γ", "distance_to_the_next_valence_band_eV": 0.24}, "measured": ["Measured on SiO2 (amorphous): electron mass 0.5 m_e (film, tunnelling effective mass, thermally grown thin oxide, Fowler-Nordheim tunnelling)."], "structure": {"cell": {"a": 4.984, "c": 6.926}, "sites": [["Si", "4a", 0.1982, 0.1982, 0], ["O", "8b", 0.1081, 0.7616, 0.4309]], "relaxed_in": "r²SCAN", "starting_structure": "a measured one from the Crystallography Open Database"}, "ground_state": {"method": "r²SCAN", "program": "dft", "energy_above_hull_meV_per_atom": 7, "magnetic_order": "none"}, "notes_on_the_results": {"notes": ["The remaining notes are on the crystal's structure and ground state.", "The crystal lies 7 meV per atom above another structure of this formula, a measured one (COD 9005017) in space group P3_221."]}, "run_times": {"this_property": ["r²SCAN single point with band energies (12 atoms, 64 k-points, bands at 40 k-points): 10 s on 4 vCPUs (AMD EPYC).", "r²SCAN single point with band energies, 4 runs (12 atoms, 64 k-points): from 8 s (bands at 165 k-points) to 10 s (bands at 320 k-points) on 16 vCPUs (AMD EPYC), summing to 36 s.", "BoltzTraP2, band interpolation and Boltzmann transport (12 atoms, 4 bands, 310 irreducible k-points): 4 s on 4 vCPUs (Intel Xeon).", "Together these used 11 vCPU-minutes."]}}